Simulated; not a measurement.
{"series": "Permittivity and gap: perovskite SrMO₃, as a (110) film at −2% biaxial strain", "what_changes": "M", "about": "These values are gathered from the members' own records, and the series may have further members that aren't given here. A pair of members is compared in the methods that have both. The methods disagree on it if two put it in opposite orders, each by more than any stated margin, and it's otherwise too close to tell if one is within that margin. Signs are counted likewise. A percentage is null where the mean size is within the margin. Agreement between methods doesn't show that they're right.", "quantities": [{"quantity": "1000 over the static permittivity normal to the film", "methods_and_checks": [{"for": ["Hf", "Sn", "Zr"], "about": "DFT in VASP at 0 K, in small ordered cells, from structures that the learned potential PET-MAD proposed. Each functional has its own relaxations. A ferroelectric cell's permittivity is that of one frozen domain. So a dopant or strain that makes it more polar can lower it here, and yet raise it at room temperature, by bringing the Curie point nearer. No such permittivity has a check against measurements. Of the checks against measurements that bear on such cells, r²SCAN+rVV10 passed 2 and missed 1, as the members' records say."}, {"for": ["Ti"], "about": "DFT in VASP at 0 K, in small ordered cells, from structures that the learned potential PET-MAD proposed. Each functional has its own relaxations. A ferroelectric cell's permittivity is that of one frozen domain. So a dopant or strain that makes it more polar can lower it here, and yet raise it at room temperature, by bringing the Curie point nearer. No such permittivity has a check against measurements. Of the checks against measurements that bear on such cells, r²SCAN+rVV10 passed 2 and missed 3, as the members' records say. Undoped SrTiO₃ is slightly ferroelectric here in r²SCAN+rVV10 and PBEsol, but not in the LDA, so a change that undoes this can raise its permittivity. The real crystal isn't polar even when cold, because of its ions' quantum motion, which is left out here."}], "members": [{"member": "Hf", "r²SCAN+rVV10": 35.7, "PBEsol": 33.6, "LDA": 36.2}, {"member": "Sn", "r²SCAN+rVV10": 62.7, "PBEsol": 61.0, "LDA": 65.0}, {"member": "Ti", "note": "By formal charges, its ions' shifts give a polarisation in µC/cm² of 3.2 in r²SCAN+rVV10, 7 in PBEsol and 0 in the LDA. Its own record lists a doubt.", "r²SCAN+rVV10": 0.9, "PBEsol": 3.0, "LDA": 2.4}, {"member": "Zr", "r²SCAN+rVV10": 29.2, "PBEsol": 27.7, "LDA": 31.3}], "agreement": {"margin": 0.6, "all methods": {"on_each_member's_sign": {"agree": 4, "disagree": 0}, "on_each_pair's_order": {"agree": 6, "disagree": 0}}, "PBEsol against r²SCAN+rVV10": {"on_each_member's_sign": {"agree": 4, "disagree": 0}, "on_each_pair's_order": {"agree": 6, "disagree": 0}, "mean_difference": -0.8, "mean_absolute_difference_as_percent_of_the_mean_size": 5.8, "mean_absolute_difference_in_changes_between_members_as_percent_of_their_mean_size": 6.7}, "LDA against r²SCAN+rVV10": {"on_each_member's_sign": {"agree": 4, "disagree": 0}, "on_each_pair's_order": {"agree": 6, "disagree": 0}, "mean_difference": 1.6, "mean_absolute_difference_as_percent_of_the_mean_size": 5.0, "mean_absolute_difference_in_changes_between_members_as_percent_of_their_mean_size": 3.1}}}, {"quantity": "1000 over the mean static permittivity", "methods_and_checks": [{"for": ["Hf", "Sn", "Zr"], "about": "DFT in VASP at 0 K, in small ordered cells, from structures that the learned potential PET-MAD proposed. Each functional has its own relaxations. A ferroelectric cell's permittivity is that of one frozen domain. So a dopant or strain that makes it more polar can lower it here, and yet raise it at room temperature, by bringing the Curie point nearer. No such permittivity has a check against measurements. Of the checks against measurements that bear on such cells, r²SCAN+rVV10 passed 2 and missed 1, as the members' records say."}, {"for": ["Ti"], "about": "DFT in VASP at 0 K, in small ordered cells, from structures that the learned potential PET-MAD proposed. Each functional has its own relaxations. A ferroelectric cell's permittivity is that of one frozen domain. So a dopant or strain that makes it more polar can lower it here, and yet raise it at room temperature, by bringing the Curie point nearer. No such permittivity has a check against measurements. Of the checks against measurements that bear on such cells, r²SCAN+rVV10 passed 2 and missed 3, as the members' records say. Undoped SrTiO₃ is slightly ferroelectric here in r²SCAN+rVV10 and PBEsol, but not in the LDA, so a change that undoes this can raise its permittivity. The real crystal isn't polar even when cold, because of its ions' quantum motion, which is left out here."}], "members": [{"member": "Hf", "r²SCAN+rVV10": 42.0, "PBEsol": 38.9, "LDA": 41.3}, {"member": "Sn", "r²SCAN+rVV10": 70.2, "PBEsol": 66.0, "LDA": 70.0}, {"member": "Ti", "note": "By formal charges, its ions' shifts give a polarisation in µC/cm² of 3.2 in r²SCAN+rVV10, 7 in PBEsol and 0 in the LDA. Its own record lists a doubt.", "r²SCAN+rVV10": 1.7, "PBEsol": 3.0, "LDA": 3.2}, {"member": "Zr", "r²SCAN+rVV10": 34.0, "PBEsol": 31.8, "LDA": 34.8}], "agreement": {"margin": 0.6, "all methods": {"on_each_member's_sign": {"agree": 4, "disagree": 0}, "on_each_pair's_order": {"agree": 6, "disagree": 0}}, "PBEsol against r²SCAN+rVV10": {"on_each_member's_sign": {"agree": 4, "disagree": 0}, "on_each_pair's_order": {"agree": 6, "disagree": 0}, "mean_difference": -2.05, "mean_absolute_difference_as_percent_of_the_mean_size": 7.3, "mean_absolute_difference_in_changes_between_members_as_percent_of_their_mean_size": 8.1}, "LDA against r²SCAN+rVV10": {"on_each_member's_sign": {"agree": 4, "disagree": 0}, "on_each_pair's_order": {"agree": 6, "disagree": 0}, "mean_difference": 0.35, "mean_absolute_difference_as_percent_of_the_mean_size": 2.2, "mean_absolute_difference_in_changes_between_members_as_percent_of_their_mean_size": 3.6}}}, {"quantity": "the permittivity between fields of ±1 MV/cm normal to the film", "methods_and_checks": [{"for": ["Hf", "Sn", "Zr"], "about": "DFT in VASP at 0 K, in small ordered cells, from structures that the learned potential PET-MAD proposed. Each functional has its own relaxations. For such cells it has no check against measurements."}, {"for": ["Ti"], "about": "DFT in VASP at 0 K, in small ordered cells, from structures that the learned potential PET-MAD proposed. Each functional has its own relaxations. Of the checks against measurements that bear on such cells, r²SCAN+rVV10 passed none and missed 1, as the members' records say."}], "members": [{"member": "Hf", "r²SCAN+rVV10": 27.9, "PBEsol": 29.8, "LDA": 27.7}, {"member": "Sn", "r²SCAN+rVV10": 16.0, "PBEsol": 16.3, "LDA": 15.4}, {"member": "Ti", "note": "The field switches it in r²SCAN+rVV10 and PBEsol. Its own record lists a doubt.", "r²SCAN+rVV10": 248.0, "PBEsol": 267.0, "LDA": 200.0}, {"member": "Zr", "r²SCAN+rVV10": 34.0, "PBEsol": 36.0, "LDA": 31.8}], "agreement": {"margin": 6.0, "all methods": {"on_each_member's_sign": {"agree": 4, "disagree": 0}, "on_each_pair's_order": {"agree": 5, "disagree": 0, "too_close_to_tell": 1}}, "PBEsol against r²SCAN+rVV10": {"on_each_member's_sign": {"agree": 4, "disagree": 0}, "on_each_pair's_order": {"agree": 6, "disagree": 0}, "mean_difference": 5.8, "mean_absolute_difference_as_percent_of_the_mean_size": 7.1, "mean_absolute_difference_in_changes_between_members_as_percent_of_their_mean_size": 8.0}, "LDA against r²SCAN+rVV10": {"on_each_member's_sign": {"agree": 4, "disagree": 0}, "on_each_pair's_order": {"agree": 5, "disagree": 0, "too_close_to_tell": 1}, "mean_difference": -12.8, "mean_absolute_difference_as_percent_of_the_mean_size": 15.6, "mean_absolute_difference_in_changes_between_members_as_percent_of_their_mean_size": 20.7}}}, {"quantity": "the gap, in eV", "methods_and_checks": ["DFT in VASP at 0 K, in small ordered cells, from structures that the learned potential PET-MAD proposed. Each functional has its own relaxations, but for the hybrids and any G₀W₀, which are on the r²SCAN+rVV10 structures. Of the checks against measurements that bear on such cells, HSE06 passed 1 and missed none, as the members' records say."], "members": [{"member": "Hf", "r²SCAN+rVV10": 4.86, "PBEsol": 4.25, "LDA": 4.21, "HSE06": 5.97, "dielectric-dependent hybrid": 6.49}, {"member": "Sn", "r²SCAN+rVV10": 2.92, "PBEsol": 2.2, "LDA": 2.46, "HSE06": 3.9, "dielectric-dependent hybrid": 4.45}, {"member": "Ti", "note": "Its own record lists a doubt.", "r²SCAN+rVV10": 2.39, "PBEsol": 2.05, "LDA": 2.03, "HSE06": 3.5, "dielectric-dependent hybrid": 3.41}, {"member": "Zr", "r²SCAN+rVV10": 4.4, "PBEsol": 3.84, "LDA": 3.86, "HSE06": 5.48, "dielectric-dependent hybrid": 5.9}], "agreement": {"margin": 0.02, "all methods": {"on_each_member's_sign": {"agree": 4, "disagree": 0}, "on_each_pair's_order": {"agree": 6, "disagree": 0}}, "PBEsol against r²SCAN+rVV10": {"on_each_member's_sign": {"agree": 4, "disagree": 0}, "on_each_pair's_order": {"agree": 6, "disagree": 0}, "mean_difference": -0.558, "mean_absolute_difference_as_percent_of_the_mean_size": 15.3, "mean_absolute_difference_in_changes_between_members_as_percent_of_their_mean_size": 13.4}, "LDA against r²SCAN+rVV10": {"on_each_member's_sign": {"agree": 4, "disagree": 0}, "on_each_pair's_order": {"agree": 6, "disagree": 0}, "mean_difference": -0.503, "mean_absolute_difference_as_percent_of_the_mean_size": 13.8, "mean_absolute_difference_in_changes_between_members_as_percent_of_their_mean_size": 10.7}, "HSE06 against r²SCAN+rVV10": {"on_each_member's_sign": {"agree": 4, "disagree": 0}, "on_each_pair's_order": {"agree": 6, "disagree": 0}, "mean_difference": 1.07, "mean_absolute_difference_as_percent_of_the_mean_size": 29.4, "mean_absolute_difference_in_changes_between_members_as_percent_of_their_mean_size": 4.7}, "dielectric-dependent hybrid against r²SCAN+rVV10": {"on_each_member's_sign": {"agree": 4, "disagree": 0}, "on_each_pair's_order": {"agree": 6, "disagree": 0}, "mean_difference": 1.42, "mean_absolute_difference_as_percent_of_the_mean_size": 39.0, "mean_absolute_difference_in_changes_between_members_as_percent_of_their_mean_size": 20.9}}}]}